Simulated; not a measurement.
{"formula": "Sc4CNS2", "space_group": "P2/m", "property": "orbital make-up of the electronic states", "method": {"name": "r²SCAN, with Löwdin's projections of the states", "program": "our DFT code", "known_error": "In our tests on 61 crystals, our DFT code and VASP agreed within 0.05 eV on a centre and 1 point on a share nine times in ten, but another choice of orbitals often changes a share by 10 to 60% of itself, and typically moves a centre by 0.1 eV, or by 0.3 for an early metal's d and 0.7 for a metal's p."}, "notes": ["Our DFT code projects the states on free atoms' orbitals, made orthogonal by Löwdin's method, and our own script averages over energy, so counts and shares are approximate.", "A shell's centre is the mean energy of the middle 80% of its filled states, over all its element's atoms, and its marks are the means around their 10% and 90% points. Its count includes its share of the bonds, so a formally empty shell has one too.", "What a shell has below the lowest energy that is counted, as in the 2s bands of N, O and F, is left out, so its count can be short.", "Energies are from the Fermi level, and states are counted down to −12 eV. A shell may have gaps between its marks, so its centre is a mean and needn't be a level. Weight in a distant band can pull a mark far out, and the centre too.", "Densities of states are of both spins, and are converged to about 5%, except beside narrow peaks and in dips. Those at the Fermi level are averaged over about 0.1 eV, so beside a steep edge they take in its tail.", "The rest of the states lies in shells that aren't named, such as most elements' outer s, or in no orbital, as between the atoms. Most metals' empty p shells aren't projected on, so their neighbours' counts and shares take in part of that weight.", "The d shell of Sc is wide enough to take in part of the neighbours' states, so its weight in the filled states and at the Fermi level can be too high."], "structure": {"cell": {"a": 5.903, "b": 3.414, "c": 6.171, "beta": 108.62}, "sites": [["Sc", "2m", 0.2632, 0, 0.7945], ["Sc", "2n", 0.2355, 0.5, 0.2081], ["C", "1a", 0, 0, 0], ["N", "1e", 0.5, 0.5, 0], ["S", "1f", 0, 0.5, 0.5], ["S", "1g", 0.5, 0, 0.5]], "relaxed_in": "r²SCAN", "starting_structure": "a calculated one from the Alexandria database"}, "values": {"filled_shells": {"Sc 3d": {"electrons_per_atom": 1.6, "centre_eV": -3.51, "lower_mark_eV": -6.7, "upper_mark_eV": -0.9}, "C 2p": {"electrons_per_atom": 3.5, "centre_eV": -2.55, "lower_mark_eV": -4.0, "upper_mark_eV": -2.0}, "N 2p": {"electrons_per_atom": 4.3, "centre_eV": -4.0, "lower_mark_eV": -5.1, "upper_mark_eV": -3.2}, "S 3p": {"electrons_per_atom": 4.8, "centre_eV": -4.87, "lower_mark_eV": -6.3, "upper_mark_eV": -3.1}}, "states_at_the_fermi_level_per_eV_per_atom": 0.24, "mean_states_per_eV_per_atom_in_ranges_from_the_fermi_level": {"−1.5 to 0 eV": 0.087, "−0.3 to 0 eV": 0.19, "0 to 0.3 eV": 0.31, "0 to 1.5 eV": 0.38}, "shares_at_the_fermi_level_percent": {"Sc 3d": 87, "S 3p": 5, "C 2p": 3, "N 2p": 2, "the rest": 4}, "states_at_the_fermi_level_per_eV_per_atom_of_its_element": {"Sc 3d": 0.42, "C 2p": 0.053, "N 2p": 0.034, "S 3p": 0.047}}, "ground_state": {"method": "r²SCAN", "program": "our DFT code", "energy_above_hull_meV_per_atom": 24, "magnetic_order": "none"}, "notes_on_the_results": {"notes": ["Within 1.5 eV of the Fermi level the density of states, per eV and atom and averaged over about 0.1 eV, is highest (0.59) at +1.35 eV. Within 1.5 eV of the Fermi level it is lowest (0.007) at −1.20 eV."]}, "run_times": {"this_property": ["Our DFT code, r²SCAN single point with density of states (8 atoms, 420 k-points, 2,508-point k-mesh for the density of states): 21 s on 16 vCPUs (AMD EPYC)."]}}